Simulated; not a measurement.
{"formula": "KNbO3", "space_group": "Pm-3m", "property": "the elastic constants, and the bulk, shear and Young's moduli, in a hybrid", "method": {"name": "small strains in a hybrid, starting from the crystal as relaxed in PBE0", "program": "dft", "run_in": "PBE0", "as_run": ["The DFT code strained the relaxed crystal in PBE0. Its stresses are corrected for a coarse k-mesh by runs of r²SCAN."], "in_general": "The crystal is strained slightly along each independent direction, in the hybrid that relaxed it and its own magnetic order. Each cell's atoms are relaxed on a coarse k-mesh, and r²SCAN's change of stress on a fine one corrects for that, except in a magnetic or correlated insulator, or where a strain nearly closes r²SCAN's gap. The moduli are Hill's means at 0 K. The DFT code relaxes the crystal and each strained cell's atoms, and gives the stresses. Our own scripts combine them and fit the constants."}, "notes": ["The DFT code strained the relaxed crystal in PBE0. Its stresses are corrected for a coarse k-mesh by runs of r²SCAN."], "values": {"bulk_modulus_in_GPa": 203, "shear_modulus_in_GPa": 130, "Young's_modulus_in_GPa": 321}, "structure": {"cell": {"a": 3.981}, "sites": [["K", "1a", 0, 0, 0], ["Nb", "1b", 0.5, 0.5, 0.5], ["O", "3c", 0, 0.5, 0.5]], "relaxed_in": "PBE0", "starting_structure": "a calculated one from the Materials Project"}, "notes_on_the_results": {"notes": ["Elastic constants in GPa (atoms relaxed under strains of about 1%): C₁₁ = 438, C₁₂ = 85.7, C₄₄ = 106.", "A polycrystal, by Hill's mean: bulk modulus 203 GPa, shear modulus 130 GPa, Young's modulus 321 GPa, Poisson's ratio 0.24.", "Held at the hybrid's lattice and not its own, and with its atoms relaxed, r²SCAN gives a bulk modulus of 206 GPa and a shear modulus of 129 GPa."]}, "run_times": {"this_calculation": ["r²SCAN relaxation in a fixed cell for the elastic constants, 3 runs (5 atoms, 250 k-points, 1 step): 2 to 7 s each on 4 vCPUs, summing to 12 s.", "PBE0 relaxation in a fixed cell for the elastic constants, 2 runs (5 atoms, 5×5×5 k-mesh, 1 step): 7 to 8 s each on 16 vCPUs (AMD EPYC).", "r²SCAN single point for the elastic constants, 4 runs (5 atoms): from 2 s (5×5×5 k-mesh) to 2 s (250 k-points) on 4 vCPUs (AMD EPYC), summing to 8 s.", "Together these used 5.3 vCPU-minutes."]}}